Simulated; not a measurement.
{"material": "amorphous W₇₀B₁₈Nb₁₂", "nominal_atomic_percent": {"B": 18.0, "Nb": 12.0, "W": 70.0}, "how_its_cells_were_made": "The learned potential PET-MAD-S 1.6 cooled 6 melts of about 100 atoms (starting temperature 4500 K) at 120 K/ps, with its pressure corrected to DFT's, to 45% of their starting temperature, and then to 300 K in a few ps. VASP, in r²SCAN at one k-point, without spin, then relaxed each glass's atoms and volume at 0 K. So fast a quench leaves more disorder than a real glass has, and the composition may really crystallise or unmix.", "cell": "Number 3 of 6. One cell's values scatter about the glass's.", "atoms_in_the_cell": {"B": 18, "Nb": 12, "W": 70}, "structure": {"method": "A learned potential's quench, relaxed in r²SCAN by VASP.", "cubic_cell_side_angstrom": 11.403, "positions_angstrom": {"B": [[7.01, 8.31, 9.87], [9.8, 6.0, 8.75], [8.99, 0.89, 0.45], [6.44, 0.35, 9.33], [0.52, 9.89, 9.89], [8.63, 9.45, 1.42], [0.86, 10.07, 2.63], [6.21, 3.01, 1.66], [4.33, 9.62, 7.79], [0.84, 2.94, 6.9], [5.35, 4.25, 4.6], [0.68, 4.12, 0.93], [6.18, 6.35, 1.63], [6.7, 4.37, 7.77], [9.52, 0.85, 7.23], [5.79, 11.01, 0.61], [2.99, 8.33, 7.31], [3.7, 6.83, 6.6]], "Nb": [[2.25, 6.41, 8.44], [6.23, 2.04, 3.89], [6.73, 10.65, 5.05], [0.09, 5.07, 7.44], [2.76, 4.66, 6.25], [4.7, 8.78, 5.73], [11.18, 7.89, 2.95], [6.11, 7.5, 3.67], [8.43, 7.04, 1.7], [1.75, 5.32, 2.92], [8.64, 9.2, 3.78], [2.7, 9.03, 3.48]], "W": [[0.19, 0.56, 6.43], [4.97, 2.91, 6.6], [7.22, 4.56, 0.26], [9.25, 10.14, 6.37], [4.67, 3.31, 11.21], [10.14, 4.96, 1.94], [5.23, 10.19, 2.94], [1.65, 0.54, 3.85], [10.29, 10.95, 2.12], [1.6, 0.34, 8.86], [2.38, 2.75, 1.87], [1.36, 2.4, 10.92], [5.0, 7.64, 8.36], [4.54, 0.36, 7.91], [1.17, 9.17, 0.58], [7.43, 7.95, 6.24], [5.66, 6.65, 10.92], [0.17, 7.55, 9.63], [0.55, 9.06, 7.52], [8.39, 2.48, 2.02], [8.62, 1.23, 9.33], [3.97, 7.27, 1.67], [2.69, 4.94, 0.01], [4.65, 1.25, 1.83], [0.05, 4.8, 10.13], [10.06, 8.87, 11.27], [9.28, 0.85, 4.6], [3.9, 6.18, 4.36], [6.82, 1.59, 11.38], [7.92, 10.43, 10.79], [6.48, 8.75, 1.06], [1.81, 0.21, 1.19], [7.36, 3.56, 5.71], [8.69, 6.34, 4.29], [9.99, 2.91, 6.54], [7.57, 11.3, 2.14], [0.61, 6.53, 0.71], [7.29, 6.26, 8.85], [9.79, 2.97, 11.23], [6.01, 2.56, 9.02], [8.72, 3.91, 8.94], [9.26, 6.13, 10.86], [2.48, 10.31, 6.25], [3.09, 7.37, 10.7], [9.44, 3.56, 4.09], [4.05, 0.77, 10.52], [11.18, 2.25, 2.12], [1.72, 7.41, 5.56], [10.18, 10.65, 8.74], [4.73, 4.94, 8.86], [9.02, 8.22, 8.61], [2.42, 3.38, 8.69], [6.93, 9.95, 7.98], [2.63, 1.67, 6.52], [0.75, 2.91, 4.61], [7.14, 4.7, 3.03], [8.78, 5.51, 6.73], [4.2, 0.3, 4.87], [5.26, 9.8, 10.02], [11.23, 5.46, 4.85], [10.98, 0.28, 11.06], [10.3, 7.71, 5.88], [5.78, 5.85, 6.28], [4.63, 4.61, 2.19], [3.46, 2.97, 4.19], [11.15, 2.29, 8.81], [7.29, 1.11, 6.94], [3.8, 9.81, 0.75], [0.04, 9.88, 4.74], [2.68, 9.48, 9.3]]}}, "density": {"method": "The volume that VASP's r²SCAN gave after the learned potential's quench.", "known_error": "Against 31 measured amorphous metals it was 3% high on average, and its root-mean-square error in a change was 9%.", "g_per_cm3": 15.9}, "resistivity": {"method": "Calculated by the Kubo–Greenwood formula, in r²SCAN without spin, by our plane-wave PAW DFT code, at 500 eV on a shifted 3×3×3 mesh. The formula's delta function is broadened to a half-width of 0.1 eV at 1/e of its height. The conductivity is averaged over the axes. The structure is VASP's relaxed one, with no thermal motion, so the temperature enters only by the Fermi function. Spin–orbit coupling, localisation beyond the cell, and a real sample's impurities, voids and surfaces are left out.", "known_error": "It narrowly missed our bar on 93 measured amorphous metals with under 40% of Mn, Fe and Co. It was about 10% low on average, and the root-mean-square error of the logarithm was 26% (32% among films), against 53% for one constant. By a split made afterwards, the 71 that are based on transition metals give 21% against 28%, with 83% of clearly different pairs in the right order, where our bar is 85%. All ten that measure over 300 µΩ cm came out at 0.4 to 0.7 of that. Only one of the 93 held nitrogen, and none was a boride or phosphide of an early transition metal.", "at_300_k_microohm_cm": 143.0, "at_other_broadenings_microohm_cm": {"0.05 eV": 133.0, "0.2 eV": 146.0, "0.4 eV": 145.0}, "notes_on_the_results": {"cautions": ["Among the checked alloys that were calculated at 100 to 200 µΩ cm, one constant did as well as this method (22%), so a small difference from another such alloy may not be real."]}}, "density_of_states": {"method": "Our sums over the same levels, in r²SCAN without spin, by our plane-wave PAW DFT code, each broadened by exp(−x²/s²) with s = 0.15 eV, and counting both spins.", "known_error": "It wasn't checked against measurements. A measured Sommerfeld coefficient is larger than the bare one, by the electrons' coupling to vibrations and spins.", "at_the_fermi_level_per_ev_and_atom": 0.6}, "run_times": ["r²SCAN ground state and Kubo–Greenwood sums in our DFT code (100 atoms): 235 s on 16 vCPUs (AMD EPYC)."]}